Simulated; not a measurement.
{"formula": "Ca2AgAu3Sn4", "space_group": "P-4m2", "property": "relaxed structure and formation energy", "method": {"name": "r²SCAN", "program": "our DFT code", "known_error": "On alloys and other crystals with few anions or none in our tests, it missed measured formation enthalpies by 0.05 eV per atom and volumes by 1.5% on average. Its competing phases and elements may have used any of our builds. Put on one zero, their energies agreed within 0.13 meV per atom in nine of ten, but about one magnetic run in fifty ended in another state."}, "notes": ["A learned potential took the relaxation's first steps, and DFT finished it. No distortion of lower symmetry was looked for, except any that an order of spins or orbitals brings, so the crystal may be unstable against one.", "The values with spin–orbit coupling rest on a further run, with no atom moved. All the others leave it out. In our tests on six compounds, our DFT code and VASP differed by 0.01 eV per atom on average in the coupling's effect on the formation energy.", "The hull is built from a list of measured and predicted phases of these elements, in the same method. Most of those were relaxed by a learned potential and then loosely by DFT, which in a few left the potential's cell as it was.", "In our tests the cohesive energies of 22 transition metals missed by 0.4 eV per atom on average, and a compound carries its elements' errors in proportion.", "The states at the Fermi level are averaged over about 0.1 eV.", "A label such as Au1 counts that element's sites, in the structure's order.", "The formation energy is relative to fcc Ca, fcc Ag, fcc Au and grey Sn.", "Our list of phases has no other structure of this formula, so none was compared.", "r²SCAN puts grey tin, the reference for Sn, about 0.1 eV per atom too far below white tin, the metal (against the real difference in Mehl et al., arXiv:2010.07168). So a metal's formation energy can be about 0.1 eV too high for each Sn atom, as our fit to measured intermetallics also finds, with a wide scatter. That changes its energy above the hull only where elemental Sn is a competing phase."], "values": {"formation_energy_eV_per_atom": -0.457, "energy_above_hull_meV_per_atom": 53, "cohesive_energy_eV_per_atom": 3.49, "band_gap_eV": 0.0, "states_at_fermi_level_per_eV_per_atom": 0.35, "unenhanced_sommerfeld_coefficient_mJ_per_K2_per_mol_of_atoms": 0.83, "density_g_per_cm3": 8.61, "volume_Å3_per_atom": 24.19, "magnetic_order": "none", "formation_energy_with_spin_orbit_eV_per_atom": -0.468, "band_gap_with_spin_orbit_eV": 0.0, "states_at_fermi_level_with_spin_orbit_per_eV_per_atom": 0.36, "dimensions_of_bonding": 3, "is_polar": false, "nearest_neighbours_Å": {"Au–Sn": 2.63, "Ag–Sn": 2.76, "Ca–Sn": 3.43}, "neighbours": {"Ca": "8 Sn (4 at 3.43 and 4 at 3.83 Å), 6 Au (4 at 3.52 and 2 at 3.57 Å) and 2 Ag at 3.57 Å [1 more Sn at 4.31 Å]", "Ag": "4 Sn at 2.76 Å, 4 Au at 3.22 Å and 4 Ca at 3.57 Å", "Au1": "4 Sn at 2.76 Å, 4 Ag at 3.22 Å and 4 Ca at 3.57 Å", "Au2": "5 Sn (1 at 2.63 and 4 at 2.81 Å) and 4 Ca at 3.52 Å", "Sn1 and Sn2": "4 Au at 2.81 Å, 4 Sn at 3.22 Å and 4 Ca at 3.83 Å [distorted cuboctahedron]", "Sn3": "3 Au (1 at 2.63 and 2 at 2.76 Å), 2 Ag at 2.76 Å and 4 Ca at 3.43 Å"}, "lowest_mixture_of_other_formulas": [{"formula": "CaAuSn", "space_group": "Pnma", "share_of_atoms": 0.6, "formation_energy_eV_per_atom": -0.802, "structure_is_from": "the Materials Project"}, {"formula": "Au2Sn3", "space_group": "Pnma", "share_of_atoms": 0.25, "formation_energy_eV_per_atom": -0.115, "structure_is_from": "our own calculations"}, {"formula": "Ag", "share_of_atoms": 0.1}, {"formula": "Sn", "share_of_atoms": 0.05}], "energy_above_that_mixture_meV_per_atom": 53}, "structure": {"cell": {"a": 4.553, "c": 11.668}, "sites": [["Ca", "2g", 0, 0.5, 0.236], ["Ag", "1a", 0, 0, 0], ["Au", "1b", 0.5, 0.5, 0], ["Au", "2g", 0, 0.5, 0.641], ["Sn", "1c", 0.5, 0.5, 0.5], ["Sn", "1d", 0, 0, 0.5], ["Sn", "2g", 0, 0.5, 0.8665]], "relaxed_in": "r²SCAN", "before_relaxation": {"source": "a calculated one from the Alexandria database", "space_group": "P-4m2", "cell": {"a": 4.606, "c": 11.754}, "sites": [["Ca", "2g", 0, 0.5, 0.2342], ["Ag", "1a", 0, 0, 0], ["Au", "1b", 0.5, 0.5, 0], ["Au", "2g", 0, 0.5, 0.6411], ["Sn", "1c", 0.5, 0.5, 0.5], ["Sn", "1d", 0, 0, 0.5], ["Sn", "2g", 0, 0.5, 0.8669]]}}, "notes_on_the_results": {"notes": ["No lower state came from starting with parallel spins."]}, "run_times": {"relaxation_and_ground_state": ["The learned potential PET-MAD, first guess at the structure, which DFT may not use (10 atoms): 12 s on 4 vCPUs (AMD EPYC).", "Our DFT code, r²SCAN single point, 5 runs (10 atoms): from 11 s (128 k-points, light settings) to 22 s (384 k-points) on 4 vCPUs (AMD EPYC), summing to 86 s.", "Our DFT code, r²SCAN relaxation (10 atoms, 144 k-points, 5 steps): 28 s on 4 vCPUs (AMD EPYC).", "Our DFT code, r²SCAN relaxation (10 atoms, 384 k-points, 5 steps): 17 s on 16 vCPUs (AMD EPYC).", "Our DFT code, r²SCAN single point with band energies (10 atoms, 196 k-points, bands at 93 k-points): 15 s on 16 vCPUs (AMD EPYC).", "Our DFT code, r²SCAN single point with density of states (10 atoms, 147 k-points, 1,176-point k-mesh for the density of states): 16 s on 16 vCPUs (AMD EPYC).", "Our DFT code, r²SCAN+SOC single point with density of states (10 atoms, 147 k-points, 1,176-point k-mesh for the density of states): 53 s on 16 vCPUs (AMD EPYC).", "Together these used 35 vCPU-minutes."]}}